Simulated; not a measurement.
{"formula": "Bi24O33(AsO4)2", "space_group": "P222", "property": "relaxed structure and formation energy", "method": {"name": "r²SCAN", "program": "dft", "known_error": "On oxides and halides in our tests, it missed measured formation enthalpies by 0.07 eV per atom and volumes by 1% on average. Its competing phases and elements may have used any of our builds. Put on one zero, their energies agreed within 0.13 meV per atom in nine of ten, but about one magnetic run in fifty ended in another state."}, "notes": ["A learned potential took the relaxation's first steps, and DFT finished it. No distortion of lower symmetry was looked for, except any that an order of spins or orbitals brings, so the crystal may be unstable against one.", "The values with spin–orbit coupling rest on a further run, with no atom moved. All the others leave it out. In our tests on four compounds of Pb, formation energies lay 0.12 eV per atom below measured enthalpies on average without the coupling, and 0.03 below with it.", "The hull is built from a list of measured and predicted phases of these elements, in the same method. Most of those were relaxed by a learned potential and then loosely by DFT, which in a few left the potential's cell as it was.", "Without spin–orbit coupling, which lowers free atoms of Tl, Pb, Bi and Po, the cohesive energy is too high.", "A label such as Bi1 counts that element's sites, in the structure's order.", "The formation energy is relative to rhombohedral Bi, black As (not its usual form) and O₂ molecules.", "Our list of phases has no other structure of this formula, so none was compared.", "With spin–orbit coupling a gap in r²SCAN is usually too narrow, so it needn't be nearer the real one than the gap without."], "caution": "Some of these results are doubtful; see the notes after them.", "structure": {"cell": {"a": 10.276, "b": 10.271, "c": 10.32}, "sites": [["Bi", "4u", 0.0292, 0.3195, 0.8237], ["Bi", "4u", 0.1758, 0.0282, 0.6765], ["Bi", "4u", 0.1785, 0.3239, 0.4714], ["Bi", "4u", 0.322, 0.481, 0.1693], ["Bi", "4u", 0.3363, 0.1662, 0.9809], ["Bi", "4u", 0.4734, 0.1786, 0.3217], ["As", "1a", 0, 0, 0], ["As", "1h", 0.5, 0.5, 0.5], ["O", "1b", 0.5, 0, 0], ["O", "4u", 0.0082, 0.2561, 0.3656], ["O", "4u", 0.0937, 0.0948, 0.0977], ["O", "4u", 0.1339, 0.4915, 0.7582], ["O", "4u", 0.2031, 0.2003, 0.7959], ["O", "4u", 0.2448, 0.1353, 0.5074], ["O", "4u", 0.2631, 0.369, 0.0038], ["O", "4u", 0.2992, 0.3001, 0.2985], ["O", "4u", 0.3645, 0.0083, 0.2602], ["O", "4u", 0.4041, 0.403, 0.5934], ["O", "4u", 0.4963, 0.248, 0.8673]], "relaxed_in": "r²SCAN", "before_relaxation": {"source": "a guess, made by putting other elements into another crystal's structure, and relaxing or resizing it with learned potentials", "space_group": "P222", "cell": {"a": 10.294, "b": 10.297, "c": 10.368}, "sites": [["Bi", "4u", 0.0288, 0.3191, 0.8235], ["Bi", "4u", 0.1759, 0.0279, 0.6764], ["Bi", "4u", 0.179, 0.3236, 0.471], ["Bi", "4u", 0.3224, 0.4821, 0.1688], ["Bi", "4u", 0.3362, 0.1657, 0.9805], ["Bi", "4u", 0.4731, 0.1789, 0.3214], ["As", "1a", 0, 0, 0], ["As", "1h", 0.5, 0.5, 0.5], ["O", "1b", 0.5, 0, 0], ["O", "4u", 0.0083, 0.2568, 0.3658], ["O", "4u", 0.0939, 0.0945, 0.0974], ["O", "4u", 0.1335, 0.4913, 0.7605], ["O", "4u", 0.203, 0.1995, 0.7962], ["O", "4u", 0.2443, 0.1346, 0.507], ["O", "4u", 0.2656, 0.3696, 0.0034], ["O", "4u", 0.2995, 0.3004, 0.2986], ["O", "4u", 0.3645, 0.0087, 0.2596], ["O", "4u", 0.4041, 0.4031, 0.5931], ["O", "4u", 0.4963, 0.2468, 0.8676]]}}, "values": {"formation_energy_eV_per_atom": -1.328, "energy_above_hull_meV_per_atom": 3, "cohesive_energy_eV_per_atom": 3.97, "band_gap_eV": 2.12, "density_g_per_cm3": 8.87, "volume_Å3_per_atom": 16.26, "magnetic_order": "none", "formation_energy_with_spin_orbit_eV_per_atom": -1.175, "band_gap_with_spin_orbit_eV": 1.81, "dimensions_of_bonding": 3, "is_polar": false, "nearest_neighbours_Å": {"As–O": 1.7, "Bi–O": 2.08}, "neighbours": {"Bi1, Bi2, Bi3 and Bi6": "5 O (3 at 2.08 to 2.19 and 2 at 2.62 to 2.78 Å) [1 more O at 3.04 to 3.08 Å]", "Bi4": "5 O (4 at 2.09 to 2.43 and 1 at 2.85 Å) [1 more O at 3.06 Å]", "Bi5": "6 O (5 at 2.19 to 2.47 and 1 at 2.86 Å) [1 more O at 3.08 Å]", "As1 and As2": "4 O at 1.70 Å [AsO₄ tetrahedron]", "O1": "4 Bi at 2.41 Å", "O2, O4, O6 and O9": "3 Bi (2 at 2.08 to 2.18 and 1 at 2.62 to 2.65 Å, the nearest two 117 to 122° apart)", "O3 and O10": "1 As at 1.70 Å and 3 Bi at 2.75 to 2.86 Å", "O5 and O8": "3 Bi at 2.17 to 2.38 Å", "O7": "3 Bi (1 at 2.15, 1 at 2.23 and 1 at 2.43 Å)", "O11": "3 Bi (1 at 2.10, 1 at 2.19 and 1 at 2.47 Å, the nearest two 119° apart)"}, "shortest_distances_of_other_pairs_Å": {"Bi–Bi": 3.39}, "lowest_mixture_of_other_formulas": [{"formula": "Bi15O21(AsO4)", "space_group": "R3", "share_of_atoms": 0.962, "formation_energy_eV_per_atom": -1.327, "structure_is_from": "the Materials Project"}, {"formula": "BiAsO4", "space_group": "I4_1/a", "share_of_atoms": 0.038, "formation_energy_eV_per_atom": -1.43, "structure_is_from": "the Materials Project"}], "energy_above_that_mixture_meV_per_atom": 3}, "notes_on_the_results": {"notes": ["Through their 5 O, Bi1 to Bi4 and Bi6 each share an edge with 1 Bi, and corners with 8 Bi (Bi–O–Bi 102 to 122°) and 1 As. Through its 6 O, Bi5 shares a face with 1 Bi, and corners with 10 Bi (Bi–O–Bi 91 to 171°) and 1 As. Through its 4 O, each As shares corners with 12 Bi.", "The relaxed crystal is itself among the listed phases, one built by analogy with a form of Bi₂₄V₂O₄₁.", "No moments survive from a start with parallel spins.", "Whether the band gap is direct is left open, since the calculated cell is nearly 2 copies of a smaller one, whose bands it folds together.", "Its band edges weren't searched for again with spin–orbit coupling, so its gap with that may be too wide.", "Without spin–orbit coupling, a wide gap in r²SCAN of an oxide of Bi is typically within about 10% of the measured edge of absorption."]}, "run_times": {"relaxation_and_ground_state": ["The learned potential PET-MAD, first guess at the structure, which DFT may not use (67 atoms): 14 s on 4 vCPUs (Intel Xeon).", "r²SCAN single point (67 atoms, 3×3×3 k-mesh, spin-polarised): 38 s on 16 vCPUs (AMD EPYC).", "r²SCAN single point (67 atoms, 8 k-points): 32 s on 4 vCPUs (AMD EPYC).", "r²SCAN relaxation, 2 runs (67 atoms): 50 s (36 k-points, 2 steps) and 92 s (3×3×3 k-mesh, 8 steps) on 16 vCPUs (AMD EPYC).", "r²SCAN single point with band energies, 2 runs (67 atoms, 3×3×3 k-mesh): 53 s (bands at 25 k-points) and 88 s (bands at 47 k-points) on 16 vCPUs (AMD EPYC).", "r²SCAN+SOC single point with band energies (67 atoms, 8 k-points, bands at 15 k-points): 12 min on 16 vCPUs (Intel Xeon).", "Together these used 4.6 vCPU-hours."]}}